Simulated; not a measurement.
{"material": "amorphous C₅₇H₂₅Si₁₈ at 2.700 g/cm³", "nominal_atomic_percent": {"C": 57.0, "H": 25.0, "Si": 18.0}, "how_its_cells_were_made": "Learned potentials (NEPs) cooled 6 melts of about 120 atoms (starting temperature 4000 K) at 8.8 K/ps, at the stated density. Of several coolings of each, the amorphous one of lowest energy was annealed by the learned potential PET-MAD. The amorphous ones were 5 from NEP89 and 1 from the NEP fitted to PBEsol. VASP, in r²SCAN+rVV10 without spin, then relaxed each glass's atoms at 0 K. Springs hindered gas molecules from forming while it was hot. The density is an input. So fast a quench leaves far more dangling bonds than a real film has, and the composition may really crystallise or unmix.", "cell": "Number 6 of 6. One cell's values scatter about the glass's.", "atoms_in_the_cell": {"C": 69, "H": 30, "Si": 22}, "structure": {"method": "A learned potential's quench, last relaxed in r²SCAN+rVV10 by our DFT code.", "cubic_cell_side_angstrom": 9.684, "positions_angstrom": {"C": [[3.77, 7.42, 8.8], [7.56, 4.28, 9.61], [1.45, 5.24, 4.02], [4.9, 9.14, 3.31], [3.98, 4.48, 5.52], [0.21, 1.9, 4.41], [0.77, 8.59, 3.56], [7.08, 1.09, 4.07], [9.13, 7.47, 7.84], [9.44, 3.71, 7.27], [4.36, 4.06, 0.04], [7.98, 8.46, 8.29], [2.57, 4.12, 5.86], [7.81, 9.53, 3.96], [7.84, 5.5, 3.07], [3.72, 7.31, 0.63], [0.38, 4.94, 7.97], [9.44, 9.14, 0.52], [2.13, 8.26, 5.56], [8.91, 5.96, 8.14], [4.92, 8.61, 5.86], [2.91, 5.37, 2.2], [9.0, 7.73, 1.07], [1.41, 1.69, 3.85], [4.82, 8.1, 4.47], [2.92, 5.69, 3.66], [6.47, 6.77, 5.87], [1.45, 3.15, 9.63], [2.07, 8.29, 2.83], [4.13, 3.58, 3.2], [4.8, 3.23, 5.73], [2.61, 0.99, 4.31], [6.24, 3.25, 5.26], [5.51, 0.84, 3.63], [4.17, 4.88, 4.09], [6.81, 4.83, 3.95], [7.07, 4.5, 5.44], [1.42, 2.11, 8.49], [5.78, 6.95, 4.42], [5.52, 3.31, 2.51], [8.73, 9.62, 8.94], [2.46, 0.13, 5.61], [6.52, 5.45, 6.37], [5.99, 9.0, 0.32], [7.76, 6.95, 0.52], [1.43, 4.33, 5.16], [8.99, 2.96, 3.89], [5.88, 5.27, 7.55], [7.63, 2.41, 3.43], [7.23, 7.31, 4.75], [6.62, 0.63, 0.84], [5.52, 5.65, 3.84], [8.26, 2.93, 0.05], [0.43, 6.74, 1.03], [5.7, 7.73, 6.68], [3.7, 1.15, 1.22], [8.26, 6.76, 3.83], [0.59, 2.43, 7.26], [6.38, 1.15, 7.55], [2.92, 3.83, 2.33], [8.4, 5.62, 9.61], [0.77, 8.02, 4.99], [0.04, 5.37, 0.69], [1.03, 4.65, 9.37], [6.51, 3.39, 3.66], [3.27, 8.8, 8.39], [6.91, 7.85, 9.26], [7.59, 8.71, 5.13], [4.89, 1.22, 7.92]], "H": [[0.7, 9.66, 3.68], [7.44, 0.43, 1.55], [1.95, 5.23, 9.38], [9.19, 2.98, 9.22], [2.26, 7.81, 6.54], [7.74, 2.22, 2.36], [0.81, 2.78, 0.75], [2.19, 8.87, 8.56], [8.45, 3.54, 7.67], [5.73, 4.26, 7.87], [4.73, 2.93, 6.75], [2.56, 3.64, 6.84], [7.1, 4.26, 8.63], [1.33, 2.61, 6.49], [1.62, 0.57, 6.17], [9.52, 0.21, 8.24], [3.13, 6.63, 8.37], [0.36, 7.76, 8.39], [2.44, 1.96, 8.12], [1.16, 5.35, 7.32], [8.54, 2.69, 1.08], [9.38, 0.24, 1.3], [1.16, 1.16, 8.96], [4.28, 5.28, 6.19], [4.51, 2.23, 8.05], [0.84, 9.07, 0.34], [8.13, 5.64, 7.48], [2.04, 3.57, 2.89], [4.27, 4.22, 8.66], [1.49, 2.09, 2.84]], "Si": [[2.11, 6.98, 1.54], [0.12, 6.29, 4.79], [9.14, 4.22, 5.49], [7.09, 1.76, 5.9], [6.0, 4.18, 0.92], [9.33, 1.28, 6.12], [6.61, 6.29, 1.88], [4.27, 5.65, 1.07], [4.37, 0.19, 9.4], [7.5, 1.35, 9.08], [8.77, 8.26, 2.88], [3.07, 7.46, 4.2], [9.24, 8.57, 6.2], [3.84, 0.03, 6.84], [6.87, 9.14, 6.87], [5.22, 8.09, 1.72], [3.09, 2.92, 0.78], [4.16, 2.07, 4.39], [5.41, 1.54, 1.92], [5.5, 6.93, 8.28], [9.51, 4.51, 2.69], [3.17, 0.07, 2.73]]}}, "density": {"method": "It's an input.", "g_per_cm3": 2.7}, "pressure": {"method": "The static pressure at that density, in r²SCAN+rVV10 by our DFT code.", "known_error": "It was within 1.5 GPa of VASP's in 19 films. It depends on the quench, and isn't a prediction of a deposited film's stress.", "caution": "Some of these results are doubtful; see the notes after them.", "gpa": 11.5, "notes_on_the_results": {"caution": ["At this density the quenched network is strongly compressed, so the values below aren't those of a film that is free of stress."]}}, "thermal_conductivity": {"method": "Calculated by the harmonic theory of Allen and Feldman, in r²SCAN+rVV10 without spin, by our plane-wave PAW DFT code. That relaxed the cell's atoms again at its volume, to 0.003 eV/Å, and found its force constants by perturbation theory, at 500 eV and the k-point (¼, ¼, ¼). They were interpolated to 4×4×4 wavevectors. The long-ranged forces of the Born charges are left out in this cell, where the filled and empty levels at that k-point, which may be a defect's, lie within 0.5 eV, and the levels there are smeared by 0.05 eV. A mode's diffusivity sums its couplings to the others by the heat flux, and we gave that sum's delta function a Gaussian's standard deviation of 2.3 meV, which is four spacings of the lower half of the modes. The modes have Bose–Einstein statistics, and the structure is frozen at every temperature. Anharmonicity, the long free paths of sound waves, any electrons' heat and a film's interfaces are left out.", "known_error": "It failed its check, and can read far too low. For 17 films of silicon nitride, silicon and carbon at room temperature, it gave a median 0.7 of the measured value, and 0.4 to 1.0 for eight in ten. It told them apart no better than one constant does. Hydrogenated silicon came out at a third of the measured value, and a bulk diamond-like carbon at under a tenth. Three carbon films read 0.8 to 1.5 at room temperature, and 0.4 to 0.9 at 100 K.", "cautions": ["Some of these results are doubtful; see the notes after them."], "at_300_k_w_per_m_k": 1.11, "along_x_y_and_z_at_300_k_w_per_m_k": [1.09, 1.21, 1.02], "by_temperature_w_per_m_k": {"100 K": 0.395, "150 K": 0.647, "200 K": 0.845, "250 K": 0.994, "300 K": 1.11, "400 K": 1.26, "500 K": 1.35, "600 K": 1.4}, "notes_on_the_results": {"cautions": ["In this cell, halving or doubling the Gaussian changes the value at 100 K by 21%."]}}, "run_times": ["r²SCAN+rVV10 relaxation, perturbation theory and Allen–Feldman sums in our DFT code (121 atoms): 476 s on 16 vCPUs (AMD EPYC)."]}